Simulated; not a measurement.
{"material": "amorphous Hf₀.₈Si₀.₂O₂ on SiGe", "family": "amorphous insulators on silicon, germanium and other cubic channels", "design": {"channel": "SiGe", "host": "Hf", "guest": "Si", "share": 0.2, "nitrogen": 0}, "what": "one periodic stack of amorphous Hf₀.₈Si₀.₂O₂ and SiGe(001), with two interfaces", "formula": "Hf32Ge44O96Si52", "method": "A stack is periodic, with two abrupt interfaces on SiGe(001), and has no native oxide, interlayer, hydrogen or fixed charge. The insulator has just enough extra anions to take the electrons of the faces' cut bonds. The channel is an unstrained, ordered cell of eight atoms, and not a random alloy. The insulator was melted and quenched between the faces by the learned potential PET-MAD, with every mass set to 25 u, under restraints that keep the channel whole, its back bonds free of anions, the anions apart and the film unpolarised. Then r²SCAN relaxed it for up to about eight steps at one k-point, with the channel's inner planes held, and lined up the two sides by the potentials at their atoms. The insulator's edges are medians over 6 cells of the glass alone, which PET-MAD quenched and r²SCAN relaxed. They are from PBE0 with 1/ε∞ of exact exchange, in one snapshot of PET-MAD's zero-point and 300 K vibrations. The channel's edges are HSE06's at r²SCAN's lattice, with the valence edge raised as spin–orbit coupling raises r²SCAN's. The code is our DFT code, but for the channel's lattice and spin–orbit shift and the glass's ε∞, which are VASP's.", "check_against_measurements": {"summary": "This method failed its check, against internal photoemission from one group on 12 channels and photoemission from seven groups on silicon. Between channels, a change in the insulator's conduction edge over the channel's valence edge was 0.68 eV off (root mean square), where 0.5 was allowed and predicting no change gives 0.70. A change of insulator was 0.69 eV off for electrons, against 0.64, and 0.87 for holes, against 0.92. Without silica, both were about twice as far off as predicting no change. Against internal photoemission, the conduction edges of insulators other than silica lay 0.5 eV too low on silicon, on average, and 0.5 eV too high on germanium. Barriers for holes were 0.7 eV too high on average, and Al₂O₃'s and HfO₂'s on silicon 0.9 to 2.3 eV too high. Nine of the alloy channels weren't compared, SiGe among them. The channel's gap, which the barrier for electrons subtracts, is unchecked, as are the density, the permittivity and the bonds.", "properties": {}}, "caveats": ["The potential feels no long-range field, and it sets where the ions near the interface end up, and so the interface's dipole. Melting eight pairs again in r²SCAN moved their mean barriers by up to 0.7 eV, and the standard errors leave that out.", "A stack has a gap if r²SCAN gives it over 0.3 eV at its one k-point. The others are averaged in, and the mean is unsound if they are the majority.", "By our own rule, a cell is partly crystallised if its cations' strongest Bragg peak is over half a perfect crystal's. Glassy ones have 0.15 to 0.4 of it, and some lie between.", "The hybrid's gaps of these glasses can miss those of real films by about 2 eV either way. Silica's is 9.9 eV against a measured 8.9 (Afanas'ev and Stesmans, 2000)."], "this_stack": {"electron_barrier_ev": 3.015, "hole_barrier_ev": 2.701, "r2scan_gap_at_one_k_point_ev": 0.344}, "mean_of_all_stacks": {"electron_barrier_ev": 2.363, "hole_barrier_ev": 3.356, "percent_with_a_gap": 100.0}, "partly_crystallised": false, "strongest_bragg_peak_of_the_cations": 0.323, "mean_atom_of_the_channel_faces": {"bonds_to_insulator_anions": 1.938, "bonds_to_insulator_cations": 0.0, "bonds_along_the_face": 0.0, "share_with_under_four_bonds": 0.062}, "largest_force_left_ev_angstrom": 0.05, "quench_ps": 13.8, "structure_from_learned_potential": {"lattice_angstrom": [[11.106, 0.0, 0.0], [0.0, 11.106, 0.0], [0.0, 0.0, 31.96]], "sites_fractional": [["Si", 0.9855, 0.0071, 0.429], ["Ge", 0.2706, 0.2737, 0.4429], ["Si", 0.0409, 0.498, 0.436], ["Ge", 0.2109, 0.7399, 0.4319], ["Si", 0.5329, 0.9946, 0.4366], ["Ge", 0.7227, 0.2236, 0.4349], ["Si", 0.48, 0.4987, 0.4388], ["Ge", 0.7798, 0.7862, 0.4327], ["Si", 0.1416, 0.3738, 0.3883], ["Ge", 0.3844, 0.1195, 0.3981], ["Si", 0.1083, 0.8793, 0.3872], ["Ge", 0.3754, 0.6325, 0.3927], ["Si", 0.6128, 0.3792, 0.3953], ["Ge", 0.8717, 0.1345, 0.3862], ["Si", 0.6311, 0.8778, 0.3865], ["Ge", 0.8899, 0.6167, 0.3963], ["Si", 0.0078, 0.2554, 0.3472], ["Ge", 0.2504, 0.004, 0.3501], ["Si", 0.9961, 0.7454, 0.3469], ["Ge", 0.254, 0.5074, 0.3464], ["Si", 0.5009, 0.2477, 0.3501], ["Ge", 0.7503, 0.0043, 0.3443], ["Si", 0.5034, 0.7502, 0.3479], ["Ge", 0.7471, 0.501, 0.3516], ["Si", 0.1223, 0.125, 0.3041], ["Ge", 0.3778, 0.375, 0.3041], ["Si", 0.1223, 0.625, 0.3041], ["Ge", 0.3778, 0.875, 0.3041], ["Si", 0.6223, 0.125, 0.3041], ["Ge", 0.8778, 0.375, 0.3041], ["Si", 0.6223, 0.625, 0.3041], ["Ge", 0.8778, 0.875, 0.3041], ["Si", 0.0027, 0.0, 0.2606], ["Ge", 0.2472, 0.25, 0.2606], ["Si", 0.0027, 0.5, 0.2606], ["Ge", 0.2472, 0.75, 0.2606], ["Si", 0.5027, 0.0, 0.2606], ["Ge", 0.7472, 0.25, 0.2606], ["Si", 0.5027, 0.5, 0.2606], ["Ge", 0.7472, 0.75, 0.2606], ["Si", 0.1223, 0.375, 0.2172], ["Ge", 0.3778, 0.125, 0.2172], ["Si", 0.1223, 0.875, 0.2172], ["Ge", 0.3778, 0.625, 0.2172], ["Si", 0.6223, 0.375, 0.2172], ["Ge", 0.8778, 0.125, 0.2172], ["Si", 0.6223, 0.875, 0.2172], ["Ge", 0.8778, 0.625, 0.2172], ["Si", 0.0027, 0.25, 0.1737], ["Ge", 0.2472, 0.0, 0.1737], ["Si", 0.0027, 0.75, 0.1737], ["Ge", 0.2472, 0.5, 0.1737], ["Si", 0.5027, 0.25, 0.1737], ["Ge", 0.7472, 0.0, 0.1737], ["Si", 0.5027, 0.75, 0.1737], ["Ge", 0.7472, 0.5, 0.1737], ["Si", 0.1223, 0.125, 0.1303], ["Ge", 0.3778, 0.375, 0.1303], ["Si", 0.1223, 0.625, 0.1303], ["Ge", 0.3778, 0.875, 0.1303], ["Si", 0.6223, 0.125, 0.1303], ["Ge", 0.8778, 0.375, 0.1303], ["Si", 0.6223, 0.625, 0.1303], ["Ge", 0.8778, 0.875, 0.1303], ["Si", 0.0108, 0.9959, 0.0854], ["Ge", 0.2461, 0.2519, 0.0857], ["Si", 0.0057, 0.4964, 0.0849], ["Ge", 0.2523, 0.7507, 0.0849], ["Si", 0.5072, 0.9908, 0.0869], ["Ge", 0.7551, 0.2463, 0.0877], ["Si", 0.5033, 0.4996, 0.0876], ["Ge", 0.7523, 0.7439, 0.0855], ["Si", 0.1204, 0.3707, 0.0382], ["Ge", 0.3891, 0.1276, 0.0479], ["Si", 0.1366, 0.8789, 0.0388], ["Ge", 0.3874, 0.6242, 0.0421], ["Si", 0.6276, 0.3737, 0.0477], ["Ge", 0.8908, 0.1271, 0.0437], ["Si", 0.6227, 0.8607, 0.0412], ["Ge", 0.8881, 0.6247, 0.0408], ["Si", 0.0282, 0.2183, 0.9938], ["Ge", 0.264, 0.0276, 0.9969], ["Si", 0.0318, 0.7341, 0.9986], ["Ge", 0.2401, 0.5193, 0.9983], ["Si", 0.5311, 0.2302, 0.0068], ["Ge", 0.7383, 0.0148, 0.0072], ["Si", 0.5366, 0.7086, 0.9946], ["Ge", 0.7434, 0.4971, 0.0012], ["O", 0.1177, 0.4311, 0.895], ["Hf", 0.9529, 0.0918, 0.603], ["O", 0.9967, 0.7729, 0.6335], ["Hf", 0.4425, 0.1852, 0.9118], ["O", 0.2186, 0.6152, 0.8742], ["O", 0.9877, 0.5563, 0.5657], ["O", 0.1215, 0.6129, 0.4521], ["Hf", 0.0067, 0.7288, 0.5711], ["Hf", 0.6839, 0.8452, 0.6017], ["Hf", 0.2692, 0.9622, 0.8918], ["O", 0.4493, 0.5721, 0.8867], ["O", 0.6705, 0.4788, 0.8814], ["O", 0.8232, 0.1433, 0.7691], ["Hf", 0.3255, 0.6736, 0.7192], ["O", 0.8217, 0.9797, 0.624], ["Hf", 0.082, 0.2446, 0.8929], ["Hf", 0.5651, 0.3808, 0.8243], ["Si", 0.083, 0.5584, 0.8703], ["O", 0.1295, 0.6326, 0.9855], ["O", 0.5382, 0.9522, 0.618], ["O", 0.6112, 0.1599, 0.6984], ["Hf", 0.8805, 0.8856, 0.6785], ["O", 0.1824, 0.0249, 0.7515], ["O", 0.0277, 0.9901, 0.6686], ["Hf", 0.8924, 0.2536, 0.8124], ["Hf", 0.0085, 0.9962, 0.8434], ["O", 0.9817, 0.2424, 0.9468], ["O", 0.3075, 0.5238, 0.948], ["O", 0.2242, 0.8314, 0.9297], ["O", 0.9954, 0.3973, 0.468], ["Si", 0.3131, 0.4143, 0.6391], ["O", 0.5068, 0.8947, 0.4717], ["O", 0.6503, 0.9998, 0.7927], ["O", 0.2838, 0.0082, 0.6641], ["Hf", 0.3797, 0.3714, 0.7238], ["O", 0.7316, 0.7827, 0.4859], ["O", 0.9196, 0.3315, 0.8729], ["O", 0.904, 0.0798, 0.5403], ["O", 0.144, 0.1319, 0.9889], ["O", 0.5596, 0.5356, 0.796], ["O", 0.7826, 0.3346, 0.7011], ["O", 0.2269, 0.8464, 0.4715], ["Si", 0.6505, 0.2993, 0.685], ["Hf", 0.3127, 0.4351, 0.8848], ["O", 0.2726, 0.4076, 0.8269], ["O", 0.7748, 0.9389, 0.7272], ["Si", 0.6081, 0.6717, 0.7965], ["Hf", 0.027, 0.4057, 0.5965], ["O", 0.968, 0.4902, 0.6544], ["Hf", 0.7562, 0.0232, 0.9008], ["O", 0.4991, 0.2745, 0.7791], ["O", 0.3375, 0.5107, 0.6768], ["O", 0.469, 0.2798, 0.9649], ["O", 0.4916, 0.7435, 0.9472], ["O", 0.4231, 0.0508, 0.8694], ["Hf", 0.5236, 0.0625, 0.5647], ["O", 0.5155, 0.7804, 0.7826], ["O", 0.2253, 0.2928, 0.7491], ["O", 0.0534, 0.534, 0.8222], ["O", 0.8597, 0.1019, 0.858], ["O", 0.5466, 0.3854, 0.7033], ["Si", 0.911, 0.7582, 0.9121], ["Hf", 0.2598, 0.8685, 0.5317], ["Hf", 0.956, 0.3673, 0.7045], ["O", 0.0513, 0.229, 0.692], ["O", 0.0402, 0.0997, 0.4633], ["O", 0.2986, 0.295, 0.6692], ["O", 0.1877, 0.9353, 0.8275], ["O", 0.5256, 0.9533, 0.7151], ["O", 0.3904, 0.1525, 0.7182], ["O", 0.7749, 0.7139, 0.9175], ["O", 0.6436, 0.3096, 0.6335], ["O", 0.5634, 0.2405, 0.5572], ["O", 0.2006, 0.7331, 0.6767], ["O", 0.978, 0.3526, 0.7692], ["Hf", 0.1522, 0.4403, 0.7808], ["O", 0.8804, 0.9185, 0.4512], ["O", 0.1102, 0.0118, 0.5921], ["Hf", 0.967, 0.2351, 0.4984], ["O", 0.3835, 0.8184, 0.8691], ["O", 0.3117, 0.5213, 0.7548], ["O", 0.2697, 0.2574, 0.9044], ["O", 0.2729, 0.8038, 0.7595], ["O", 0.7232, 0.3082, 0.8303], ["Hf", 0.7617, 0.3361, 0.9014], ["O", 0.9871, 0.6487, 0.8912], ["Si", 0.5279, 0.2915, 0.6032], ["O", 0.6306, 0.601, 0.978], ["Si", 0.7923, 0.0023, 0.7734], ["O", 0.0137, 0.8394, 0.5214], ["O", 0.6705, 0.9642, 0.5478], ["O", 0.3718, 0.0045, 0.5425], ["Si", 0.2595, 0.935, 0.7811], ["O", 0.4702, 0.3279, 0.8742], ["O", 0.3984, 0.9942, 0.7896], ["Hf", 0.513, 0.8976, 0.8355], ["O", 0.5391, 0.5881, 0.473], ["O", 0.9372, 0.7451, 0.7113], ["O", 0.6259, 0.1253, 0.9936], ["O", 0.4291, 0.3979, 0.6077], ["O", 0.7814, 0.4127, 0.9568], ["O", 0.4609, 0.1652, 0.6182], ["Hf", 0.2012, 0.1497, 0.7085], ["O", 0.0561, 0.1809, 0.8313], ["Hf", 0.1567, 0.8971, 0.6376], ["Hf", 0.6189, 0.638, 0.902], ["O", 0.969, 0.788, 0.9576], ["O", 0.3791, 0.746, 0.5273], ["O", 0.9152, 0.884, 0.885], ["O", 0.6264, 0.1, 0.4518], ["O", 0.6596, 0.1819, 0.9074], ["O", 0.1947, 0.4384, 0.612], ["O", 0.7963, 0.9795, 0.9582], ["O", 0.6034, 0.7269, 0.5655], ["O", 0.1123, 0.0563, 0.8955], ["O", 0.4845, 0.7082, 0.6989], ["Hf", 0.0418, 0.6399, 0.6818], ["O", 0.716, 0.7938, 0.663], ["O", 0.9021, 0.9365, 0.7969], ["O", 0.7088, 0.6912, 0.7608], ["O", 0.3402, 0.0433, 0.9464], ["O", 0.3845, 0.3956, 0.4512], ["O", 0.0802, 0.5145, 0.7249], ["Hf", 0.4606, 0.05, 0.6672], ["O", 0.1829, 0.7879, 0.5831], ["O", 0.0461, 0.2936, 0.5476], ["O", 0.6296, 0.9263, 0.8803], ["O", 0.7959, 0.2503, 0.4822], ["O", 0.8365, 0.7977, 0.5681], ["Hf", 0.848, 0.9138, 0.5197], ["Hf", 0.3295, 0.6958, 0.915], ["Hf", 0.6228, 0.7983, 0.7196], ["O", 0.6279, 0.7173, 0.845], ["Hf", 0.5248, 0.1042, 0.7575], ["Hf", 0.5463, 0.7419, 0.5081], ["O", 0.9371, 0.2597, 0.6193]]}, "structure_after_r2scan": {"lattice_angstrom": [[11.106, 0.0, 0.0], [0.0, 11.106, 0.0], [0.0, 0.0, 31.96]], "sites_fractional": [["Si", 0.9799, 0.0075, 0.4303], ["Ge", 0.2722, 0.2791, 0.4548], ["Si", 0.0423, 0.4944, 0.4381], ["Ge", 0.2071, 0.7389, 0.432], ["Si", 0.5277, 0.997, 0.4375], ["Ge", 0.717, 0.2258, 0.433], ["Si", 0.4795, 0.501, 0.4406], ["Ge", 0.7737, 0.7873, 0.4338], ["Si", 0.1443, 0.3654, 0.3902], ["Ge", 0.3734, 0.1273, 0.3984], ["Si", 0.1067, 0.8807, 0.3883], ["Ge", 0.3728, 0.6316, 0.3937], ["Si", 0.6088, 0.3809, 0.3951], ["Ge", 0.8699, 0.1352, 0.3861], ["Si", 0.6253, 0.8773, 0.3865], ["Ge", 0.8864, 0.6158, 0.3973], ["Si", 0.0076, 0.2561, 0.3475], ["Ge", 0.2498, 0.0032, 0.3502], ["Si", 0.9954, 0.7454, 0.348], ["Ge", 0.2504, 0.5035, 0.3479], ["Si", 0.4976, 0.2466, 0.3508], ["Ge", 0.7482, 0.0024, 0.3451], ["Si", 0.5001, 0.7479, 0.348], ["Ge", 0.7457, 0.4992, 0.3514], ["Si", 0.1223, 0.125, 0.3041], ["Ge", 0.3778, 0.375, 0.3041], ["Si", 0.1223, 0.625, 0.3041], ["Ge", 0.3778, 0.875, 0.3041], ["Si", 0.6223, 0.125, 0.3041], ["Ge", 0.8778, 0.375, 0.3041], ["Si", 0.6223, 0.625, 0.3041], ["Ge", 0.8778, 0.875, 0.3041], ["Si", 0.0027, 0.0, 0.2606], ["Ge", 0.2472, 0.25, 0.2606], ["Si", 0.0027, 0.5, 0.2606], ["Ge", 0.2472, 0.75, 0.2606], ["Si", 0.5027, 0.0, 0.2606], ["Ge", 0.7472, 0.25, 0.2606], ["Si", 0.5027, 0.5, 0.2606], ["Ge", 0.7472, 0.75, 0.2606], ["Si", 0.1223, 0.375, 0.2172], ["Ge", 0.3778, 0.125, 0.2172], ["Si", 0.1223, 0.875, 0.2172], ["Ge", 0.3778, 0.625, 0.2172], ["Si", 0.6223, 0.375, 0.2172], ["Ge", 0.8778, 0.125, 0.2172], ["Si", 0.6223, 0.875, 0.2172], ["Ge", 0.8778, 0.625, 0.2172], ["Si", 0.0027, 0.25, 0.1737], ["Ge", 0.2472, 0.0, 0.1737], ["Si", 0.0027, 0.75, 0.1737], ["Ge", 0.2472, 0.5, 0.1737], ["Si", 0.5027, 0.25, 0.1737], ["Ge", 0.7472, 0.0, 0.1737], ["Si", 0.5027, 0.75, 0.1737], ["Ge", 0.7472, 0.5, 0.1737], ["Si", 0.1223, 0.125, 0.1303], ["Ge", 0.3778, 0.375, 0.1303], ["Si", 0.1223, 0.625, 0.1303], ["Ge", 0.3778, 0.875, 0.1303], ["Si", 0.6223, 0.125, 0.1303], ["Ge", 0.8778, 0.375, 0.1303], ["Si", 0.6223, 0.625, 0.1303], ["Ge", 0.8778, 0.875, 0.1303], ["Si", 0.0074, 0.9985, 0.0858], ["Ge", 0.2442, 0.253, 0.0865], ["Si", 0.0023, 0.4988, 0.0854], ["Ge", 0.2492, 0.7519, 0.0855], ["Si", 0.5049, 0.9922, 0.0873], ["Ge", 0.7518, 0.2488, 0.0883], ["Si", 0.5006, 0.5012, 0.0881], ["Ge", 0.7494, 0.7453, 0.0857], ["Si", 0.1175, 0.3724, 0.0394], ["Ge", 0.3845, 0.1274, 0.0487], ["Si", 0.1303, 0.8783, 0.0393], ["Ge", 0.3809, 0.6236, 0.0426], ["Si", 0.6223, 0.3743, 0.0482], ["Ge", 0.8846, 0.1288, 0.0443], ["Si", 0.6186, 0.8617, 0.0412], ["Ge", 0.882, 0.6246, 0.0406], ["Si", 0.0244, 0.2216, 0.9968], ["Ge", 0.2565, 0.0269, 0.9988], ["Si", 0.0243, 0.7353, 0.9991], ["Ge", 0.2326, 0.5201, 0.9993], ["Si", 0.5246, 0.2311, 0.0077], ["Ge", 0.7333, 0.0161, 0.008], ["Si", 0.5276, 0.7097, 0.9961], ["Ge", 0.7353, 0.4974, 0.0019], ["O", 0.0992, 0.4351, 0.8961], ["Hf", 0.9228, 0.1302, 0.6003], ["O", 0.9763, 0.7893, 0.6358], ["Hf", 0.4269, 0.1904, 0.9123], ["O", 0.1982, 0.6201, 0.876], ["O", 0.9729, 0.5756, 0.5666], ["O", 0.1235, 0.6095, 0.4526], ["Hf", 0.9915, 0.7479, 0.5732], ["Hf", 0.6699, 0.8614, 0.6033], ["Hf", 0.2528, 0.9655, 0.8935], ["O", 0.4312, 0.5786, 0.8866], ["O", 0.6528, 0.4858, 0.883], ["O", 0.7994, 0.1482, 0.7719], ["Hf", 0.3026, 0.6753, 0.7195], ["O", 0.8124, 0.0047, 0.6276], ["Hf", 0.0658, 0.2484, 0.8935], ["Hf", 0.5459, 0.3859, 0.8245], ["Si", 0.0635, 0.5609, 0.8711], ["O", 0.1238, 0.6354, 0.9864], ["O", 0.5209, 0.9643, 0.6186], ["O", 0.586, 0.1685, 0.6981], ["Hf", 0.8662, 0.9014, 0.6817], ["O", 0.1638, 0.0289, 0.7572], ["O", 0.0278, 0.9793, 0.6861], ["Hf", 0.8737, 0.2601, 0.8129], ["Hf", 0.9903, 0.9998, 0.8446], ["O", 0.9804, 0.2483, 0.9499], ["O", 0.2953, 0.523, 0.9484], ["O", 0.2121, 0.8367, 0.9331], ["O", 0.0008, 0.3999, 0.4732], ["Si", 0.2868, 0.4169, 0.6396], ["O", 0.4989, 0.9009, 0.4737], ["O", 0.6281, 0.0043, 0.7958], ["O", 0.2676, 0.0145, 0.6658], ["Hf", 0.3526, 0.3717, 0.7241], ["O", 0.7223, 0.7866, 0.4868], ["O", 0.9007, 0.3326, 0.8749], ["O", 0.8809, 0.0888, 0.538], ["O", 0.1346, 0.1287, 0.9938], ["O", 0.5396, 0.5409, 0.7965], ["O", 0.7558, 0.3433, 0.703], ["O", 0.2181, 0.8418, 0.473], ["Si", 0.6247, 0.3086, 0.6859], ["Hf", 0.2939, 0.4395, 0.8842], ["O", 0.2476, 0.4101, 0.8272], ["O", 0.7518, 0.9464, 0.7295], ["Si", 0.5883, 0.6768, 0.7959], ["Hf", 0.9968, 0.4255, 0.5993], ["O", 0.9405, 0.5089, 0.654], ["Hf", 0.7366, 0.0253, 0.9015], ["O", 0.4799, 0.2759, 0.7811], ["O", 0.3095, 0.5143, 0.6768], ["O", 0.4594, 0.2792, 0.9663], ["O", 0.4768, 0.7423, 0.9493], ["O", 0.4068, 0.0537, 0.8713], ["Hf", 0.5062, 0.0725, 0.5654], ["O", 0.4956, 0.7857, 0.7833], ["O", 0.2007, 0.294, 0.75], ["O", 0.0318, 0.5352, 0.8232], ["O", 0.8428, 0.1056, 0.8604], ["O", 0.5203, 0.3924, 0.7049], ["Si", 0.8936, 0.7607, 0.9134], ["Hf", 0.255, 0.8684, 0.5322], ["Hf", 0.9304, 0.3682, 0.7008], ["O", 0.0246, 0.2239, 0.6978], ["O", 0.0281, 0.1001, 0.4658], ["O", 0.2743, 0.2969, 0.6692], ["O", 0.1698, 0.9324, 0.8306], ["O", 0.5056, 0.9601, 0.7157], ["O", 0.3664, 0.157, 0.7204], ["O", 0.7567, 0.7185, 0.9195], ["O", 0.6187, 0.3228, 0.6343], ["O", 0.5433, 0.2514, 0.5576], ["O", 0.1767, 0.741, 0.6788], ["O", 0.9525, 0.3572, 0.7682], ["Hf", 0.1262, 0.4415, 0.78], ["O", 0.8715, 0.9197, 0.4507], ["O", 0.0698, 0.0404, 0.6049], ["Hf", 0.9509, 0.2367, 0.4997], ["O", 0.3666, 0.8208, 0.8712], ["O", 0.2872, 0.5228, 0.7552], ["O", 0.2532, 0.2629, 0.9057], ["O", 0.2523, 0.8041, 0.7615], ["O", 0.704, 0.3147, 0.8319], ["Hf", 0.7407, 0.3399, 0.9012], ["O", 0.9669, 0.6492, 0.8927], ["Si", 0.5046, 0.3021, 0.6033], ["O", 0.6218, 0.6028, 0.981], ["Si", 0.7694, 0.007, 0.7759], ["O", 0.9974, 0.8504, 0.5219], ["O", 0.655, 0.9782, 0.549], ["O", 0.3555, 0.0115, 0.5426], ["Si", 0.2403, 0.9337, 0.7841], ["O", 0.4529, 0.3343, 0.8748], ["O", 0.3783, 0.9944, 0.7921], ["Hf", 0.4965, 0.8992, 0.8373], ["O", 0.5379, 0.591, 0.4749], ["O", 0.9069, 0.7522, 0.7131], ["O", 0.6206, 0.127, 0.9958], ["O", 0.402, 0.4049, 0.6075], ["O", 0.7671, 0.4112, 0.9574], ["O", 0.4409, 0.1746, 0.6184], ["Hf", 0.1742, 0.1432, 0.7109], ["O", 0.0357, 0.1843, 0.8316], ["Hf", 0.1355, 0.9093, 0.6427], ["Hf", 0.6009, 0.6457, 0.9013], ["O", 0.9548, 0.787, 0.9591], ["O", 0.3733, 0.7459, 0.53], ["O", 0.9, 0.8857, 0.8864], ["O", 0.6237, 0.1012, 0.4514], ["O", 0.6388, 0.1834, 0.908], ["O", 0.1669, 0.4396, 0.6125], ["O", 0.7878, 0.9869, 0.9581], ["O", 0.5961, 0.7386, 0.5672], ["O", 0.0962, 0.0606, 0.8965], ["O", 0.4611, 0.714, 0.6997], ["Hf", 0.0153, 0.6511, 0.6844], ["O", 0.6977, 0.8088, 0.6633], ["O", 0.8793, 0.9412, 0.7994], ["O", 0.6869, 0.6953, 0.7595], ["O", 0.3267, 0.0481, 0.948], ["O", 0.3861, 0.3998, 0.4566], ["O", 0.0562, 0.5184, 0.724], ["Hf", 0.4432, 0.0614, 0.6684], ["O", 0.1657, 0.8138, 0.5847], ["O", 0.9907, 0.2861, 0.557], ["O", 0.6097, 0.923, 0.884], ["O", 0.7875, 0.2632, 0.4803], ["O", 0.8235, 0.8174, 0.5707], ["Hf", 0.832, 0.9217, 0.5196], ["Hf", 0.3117, 0.6982, 0.9165], ["Hf", 0.602, 0.8039, 0.7188], ["O", 0.612, 0.7223, 0.8442], ["Hf", 0.4992, 0.106, 0.7595], ["Hf", 0.54, 0.7451, 0.5097], ["O", 0.9129, 0.2878, 0.632]]}, "definitions": "The barrier for holes is the channel's valence edge less the insulator's, and that for electrons is the insulator's conduction edge less the channel's. By our own rule, the glass's valence edge passes over one filled level for every 20 anions, which in oxides usually puts it 0.2 to 0.7 eV under the highest, and with nitrogen can put it further. Its conduction edge passes over up to as many empty levels that are spread over fewer than ten atoms.", "run_times": ["r²SCAN and HSE06 on the channel's crystal in our DFT code (8 atoms): 40 s on 16 vCPUs (AMD EPYC).", "melt, quench and vibrations of the glass with PET-MAD, 6 runs (105 atoms): 2,193 to 2,435 s each on 4 vCPUs (AMD EPYC).", "r²SCAN relaxation of the glass in our DFT code, 6 runs (105 atoms): 224 to 977 s each on 16 vCPUs (AMD EPYC, Intel Xeon).", "levels of the glass in our DFT code, once with HSE06 and twice with dielectric-dependent PBE0, 6 runs (105 atoms): 405 to 776 s each on 16 vCPUs (AMD EPYC, Intel Xeon).", "melt and quench of the insulator on the channel with PET-MAD, 10 runs (224 atoms): 517 to 1,326 s each on 16 vCPUs (AMD EPYC, Intel Xeon).", "r²SCAN relaxation of the stack in our DFT code, 10 runs (224 atoms): 191 to 578 s each on 16 vCPUs (AMD EPYC, Intel Xeon)."]}